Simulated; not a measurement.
{"formula": "TiCoAl2", "space_group": "P4/mmm", "property": "relaxed structure and formation energy", "method": {"name": "r²SCAN", "program": "dft", "known_error": "On magnetic metals in our tests, it missed measured formation enthalpies by 0.08 eV per atom and volumes by 2% on average. Its competing phases and elements may have used any of our builds. Put on one zero, their energies agreed within 0.13 meV per atom in nine of ten, but about one magnetic run in fifty ended in another state."}, "notes": ["A learned potential took the relaxation's first steps, and DFT finished it. No distortion of lower symmetry was looked for, except any that an order of spins or orbitals brings, so the crystal may be unstable against one.", "The hull is built from a list of measured and predicted phases of these elements, in the same method. Most of those were relaxed by a learned potential and then loosely by DFT, which in a few left the potential's cell as it was.", "In our tests the cohesive energies of 22 transition metals missed by 0.4 eV per atom on average, and a compound carries its elements' errors in proportion.", "The states at the Fermi level are averaged over about 0.1 eV.", "The formation energy is relative to ω-Ti (lower in r²SCAN than its usual form), ferromagnetic fcc Co (lower in r²SCAN than its usual form) and fcc Al.", "Our list of phases has no other structure of this formula, so none was compared.", "r²SCAN puts the magnetic metals Cr, Fe and Co too low in energy beside many of their compounds, so one that has been made can seem unstable, most of all where that element is among its competing phases. In our tests, the formation energies of CoSb, Co₂P, Zr₂Co, HfCo₂, FeGe, FeSi and Cr₃Si lay about 0.1 to 0.2 eV per atom above measured ones, but those of Pt's alloys with Cr or Fe (CrPt₃, FePt, FePt₃ and Fe₃Pt) lay about as far below.", "r²SCAN can give a metal moments that are too large, or that the real one lacks, and can choose the wrong order."], "caution": "Some of these results are doubtful; see the notes after them.", "structure": {"cell": {"a": 2.837, "c": 6.85}, "sites": [["Ti", "1a", 0, 0, 0], ["Co", "1b", 0, 0, 0.5], ["Al", "2h", 0.5, 0.5, 0.2938]], "relaxed_in": "r²SCAN", "before_relaxation": {"source": "a calculated one from the Alexandria database", "space_group": "P4/mmm", "cell": {"a": 2.845, "c": 6.86}, "sites": [["Ti", "1a", 0, 0, 0], ["Co", "1b", 0, 0, 0.5], ["Al", "2h", 0.5, 0.5, 0.2916]]}}, "values": {"formation_energy_eV_per_atom": -0.475, "energy_above_hull_meV_per_atom": 51, "cohesive_energy_eV_per_atom": 4.62, "band_gap_eV": 0.0, "states_at_fermi_level_per_eV_per_atom": 0.43, "unenhanced_sommerfeld_coefficient_mJ_per_K2_per_mol_of_atoms": 1.01, "density_g_per_cm3": 4.84, "volume_Å3_per_atom": 13.78, "magnetic_order": "antiferromagnetic", "kind_of_order_is_decided_in_this_method": false, "net_moment_μB_per_formula_unit": 0.0, "dimensions_of_bonding": 3, "is_polar": false, "nearest_neighbours_Å": {"Co–Al": 2.45, "Ti–Ti": 2.84}, "neighbours": {"Ti": "4 Ti at 2.84 Å and 8 Al at 2.84 Å [cuboctahedron]", "Co": "8 Al at 2.45 Å and 4 Co at 2.84 Å [distorted cuboctahedron]", "Al": "4 Co at 2.45 Å, 5 Al (1 at 2.82 and 4 at 2.84 Å) and 4 Ti at 2.84 Å"}, "shortest_distances_of_other_pairs_Å": {"Ti–Co": 3.42}, "lowest_mixture_of_other_formulas": [{"formula": "TiAl2", "space_group": "I4_1/amd", "share_of_atoms": 0.5, "formation_energy_eV_per_atom": -0.471, "structure_is_from": "the Materials Project"}, {"formula": "Co2TiAl", "space_group": "Fm-3m", "share_of_atoms": 0.333, "formation_energy_eV_per_atom": -0.604, "structure_is_from": "the Materials Project"}, {"formula": "CoAl", "space_group": "Pm-3m", "share_of_atoms": 0.167, "formation_energy_eV_per_atom": -0.537, "structure_is_from": "the Materials Project"}], "energy_above_that_mixture_meV_per_atom": 51}, "notes_on_the_results": {"notes": ["The relaxed crystal is itself among the listed phases, one from Alexandria.", "The magnetic order is undecided, since the lowest states are too close to rank with confidence.", "In its magnetic order, a distortion strains the crystal by up to 0.9%, which is averaged out in the structure that is given."]}, "run_times": {"relaxation_and_ground_state": ["The learned potential PET-OMat, first guess at the structure, which DFT may not use (4 atoms): 12 s on 4 vCPUs (AMD EPYC).", "r²SCAN single point, 12 runs: from 3 s (4 atoms, 768 k-points, light settings) to 33 s (16 atoms, 196 k-points, spin-polarised, light settings) on 4 vCPUs (AMD EPYC), summing to 2.5 min.", "r²SCAN single point, 5 runs (spin-polarised): from 10 s (16 atoms, 256 k-points, light settings) to 40 s (16 atoms, 1,152 k-points) on 16 vCPUs (AMD EPYC), summing to 1.7 min.", "r²SCAN relaxation (4 atoms, 648 k-points, spin-polarised, 5 steps): 19 s on 4 vCPUs (AMD EPYC).", "r²SCAN relaxation, 7 runs (spin-polarised): from 12 s (8 atoms, 400 k-points, 5 steps) to 57 s (16 atoms, 1,152 k-points, 4 steps) on 16 vCPUs (AMD EPYC), summing to 3.2 min.", "r²SCAN single point (8 atoms, 400 k-points, spin-polarised, light settings): 19 s on 4 vCPUs (AMD EPYC).", "r²SCAN single point with band energies (8 atoms, 2,304 k-points, bands at 328 k-points, spin-polarised): 23 s on 16 vCPUs (AMD EPYC).", "Together these used 97 vCPU-minutes."]}}